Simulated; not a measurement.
{"conductor": "CoSi (B20)", "space_group": "P2_13 (198)", "shape": "a free-standing (110) film with both faces ending in Si that, as cut, lies 0.58 Å above the next layer, of Co and Si", "atoms_in_the_bare_cut's_repeat": "Co24Si24", "nominal_thickness_nm_at_r²SCAN's_lattice": 1.86, "series": ["The (110) films of CoSi (B20) with both faces ending in Si that, as cut, lies 0.58 Å above the next layer, of Co and Si", "Conductors' bare films of about 1.8 nm in thickness"], "about": "The ballistic conductance counts the channels that are open along the current, with the atoms at rest. It's the most that this perfect periodic structure could pass, with ideal contacts, and isn't a resistivity: a real line conducts far less once it's longer than a mean free path, and roughness can scatter its surface's states most.", "method": "Plane-wave PAW DFT in VASP, in r²SCAN, PBEsol and RPBE, at 450 eV, with the datasets Si and Co, about 15 Å of vacuum and no dipole correction. The structure is r²SCAN's, and in PBEsol and RPBE it's scaled evenly to that method's own bulk volume, without being relaxed again. The self-consistent run, which gives the work function, has a Gaussian smearing of 0.06 eV, and k-points that span 60 Å or more. In its fixed potential we took the bands and their slopes at 140 k-points in r²SCAN. Our own script then continued each level linearly across its cell of that mesh, found the chemical potential at 300 K, and averaged the number of open channels over the electrons' energies. The bulk's values are calculated likewise, along the same direction. The nominal thickness is that of a layer that holds the conductor's atoms at the bulk's mean volume for an atom. The excess energy is at 0 K, over as much of the bulk crystal as its atoms make. 1 fΩ m² is 10⁻¹⁵ Ω m², and one quantum is 77.5 µS.", "structure_found_by": "It's a flat cut through the crystal. It keeps r²SCAN's bulk lattice along its plane, in the shortest repeat. PBEsol relaxed all its atoms, both as cut and from a shaken start with no symmetry. The shaken one ended no lower, to within 13 meV, so r²SCAN then relaxed the other. Longer repeats and other packings weren't searched, so it needn't be the lowest form, and a real film might reconstruct or break up. r²SCAN's relaxation has 0.1 eV of smearing, and k-points that span 40 Å or more. With those it also tried a start with parallel moments and one with mixed signs. The cell is 0.240 eV lower with moments, so it was relaxed again with them, and the other methods start from those. Each method's final run also started from larger moments, whose state is taken, with no further relaxation, if it's over 3 meV lower. Another magnetic order may be lower still.", "tests": "Our sums gave free electrons' exact conductance within 1% in one, two and three dimensions, but they can miscount at a node or a small gap, usually upwards, unless the mesh there is very fine. Several metals' bulk conductances are within about 1% of those that a second code, our DFT code, gave by another method, and CoSi's and CuAl2's within 3%. A finer mesh moved most tested bulks' by at most about 1%. In seven films, of Cu, Ru, Mo, NiAl, MoP, CoSi and NbAs, a cutoff of 600 eV, 5 Å more vacuum, denser k-points or a finer mesh for the bands moved r²SCAN's conductance by at most 1.1%, its excess energy by 0.4% and its work function by 0.03 eV (0.7%). ", "lab_check": "The conductance hasn't been checked against measurements. The work functions missed our check, on 24 clean faces of ten elements, in films of 1.5 nm or more, against Derry, Kern and Worth's recommended values (as arXiv:1902.07811 quotes them). On average r²SCAN's were 0.28 eV (5.9%) off, PBEsol's 0.20 eV (4.2%) and RPBE's 0.41 eV (8.7%), mostly too low, where our mark was 5%. Their changes between faces were 38 to 43% off, against a mark of 35%, though about 89% had the right sign.", "doubts": ["Some of these results are doubtful; see the notes after them."], "results": {"r²SCAN": {"ballistic_conductance_along": {"[001]": {"in_quanta_of_2e2_over_h_per_nm_of_width": 3.26, "per_area_of_the_cross_section_per_fOhm_m2": 0.136, "the_bulk's_per_fOhm_m2": 0.0657, "over_the_bulk's": 2.07, "quanta_with_the_chemical_potential_shifted_by_eV": {"-0.2": 5.02, "-0.1": 3.56, "+0.1": 3.23, "+0.2": 4.57}, "percent_in_the_up_spin": 56, "conductivity_over_the_bulk's_if_all_states_had_one_lifetime": 2.51}, "[1-10]": {"in_quanta_of_2e2_over_h_per_nm_of_width": 3.14, "per_area_of_the_cross_section_per_fOhm_m2": 0.131, "the_bulk's_per_fOhm_m2": 0.0659, "over_the_bulk's": 1.98, "quanta_with_the_chemical_potential_shifted_by_eV": {"-0.2": 5.68, "-0.1": 3.69, "+0.1": 3.38, "+0.2": 4.12}, "percent_in_the_up_spin": 57, "conductivity_over_the_bulk's_if_all_states_had_one_lifetime": 2.33}}, "density_of_states_at_the_chemical_potential_per_eV_and_atom_of_the_conductor": 0.232, "the_bulk's_density_of_states": 0.141, "work_function_eV": 5.04, "excess_energy_eV_per_atom": 0.148, "excess_energy_per_nominal_surface_J_m2": 2.1, "moments_in_the_atoms'_spheres_muB": {"least": -0.04, "most": 1.04, "sum": 5.28}}, "PBEsol": {"lengths_scaled_by": 1.0007, "ballistic_conductance_along": {"[001]": {"in_quanta_of_2e2_over_h_per_nm_of_width": 5.19, "per_area_of_the_cross_section_per_fOhm_m2": 0.216, "the_bulk's_per_fOhm_m2": 0.0757, "over_the_bulk's": 2.86, "quanta_with_the_chemical_potential_shifted_by_eV": {"-0.2": 5.98, "-0.1": 5.04, "+0.1": 4.9, "+0.2": 4.03}, "percent_in_the_up_spin": 56, "conductivity_over_the_bulk's_if_all_states_had_one_lifetime": 2.32}, "[1-10]": {"in_quanta_of_2e2_over_h_per_nm_of_width": 5.41, "per_area_of_the_cross_section_per_fOhm_m2": 0.225, "the_bulk's_per_fOhm_m2": 0.0761, "over_the_bulk's": 2.96, "quanta_with_the_chemical_potential_shifted_by_eV": {"-0.2": 6.23, "-0.1": 5.28, "+0.1": 5.63, "+0.2": 4.49}, "percent_in_the_up_spin": 60, "conductivity_over_the_bulk's_if_all_states_had_one_lifetime": 2.38}}, "density_of_states_at_the_chemical_potential_per_eV_and_atom_of_the_conductor": 0.458, "the_bulk's_density_of_states": 0.159, "work_function_eV": 5.03, "excess_energy_eV_per_atom": 0.17, "excess_energy_per_nominal_surface_J_m2": 2.4, "moments_in_the_atoms'_spheres_muB": {"least": 0.0, "most": 0.24, "sum": 1.18}}, "RPBE": {"lengths_scaled_by": 1.0161, "ballistic_conductance_along": {"[001]": {"in_quanta_of_2e2_over_h_per_nm_of_width": 4.69, "per_area_of_the_cross_section_per_fOhm_m2": 0.192, "the_bulk's_per_fOhm_m2": 0.0754, "over_the_bulk's": 2.55, "quanta_with_the_chemical_potential_shifted_by_eV": {"-0.2": 6.27, "-0.1": 4.97, "+0.1": 4.25, "+0.2": 4.61}, "percent_in_the_up_spin": 59, "conductivity_over_the_bulk's_if_all_states_had_one_lifetime": 2.16}, "[1-10]": {"in_quanta_of_2e2_over_h_per_nm_of_width": 4.63, "per_area_of_the_cross_section_per_fOhm_m2": 0.19, "the_bulk's_per_fOhm_m2": 0.0755, "over_the_bulk's": 2.52, "quanta_with_the_chemical_potential_shifted_by_eV": {"-0.2": 7.37, "-0.1": 5.17, "+0.1": 4.28, "+0.2": 4.94}, "percent_in_the_up_spin": 63, "conductivity_over_the_bulk's_if_all_states_had_one_lifetime": 1.93}}, "density_of_states_at_the_chemical_potential_per_eV_and_atom_of_the_conductor": 0.457, "the_bulk's_density_of_states": 0.172, "work_function_eV": 4.9, "excess_energy_eV_per_atom": 0.133, "excess_energy_per_nominal_surface_J_m2": 1.83, "moments_in_the_atoms'_spheres_muB": {"least": -0.01, "most": 0.48, "sum": 2.46}}, "PBEsol+SOC": {"no_result": "It's magnetic in PBEsol, and we added spin–orbit coupling only where there are no moments."}}, "agreement_on_the_conductance_per_area": {"[001]": {"range_across_methods_as_percent_of_their_mean": 44, "it_is": "above the bulk's in every method"}, "[1-10]": {"range_across_methods_as_percent_of_their_mean": 52, "it_is": "above the bulk's in every method"}}, "inside_the_film": {"about": "In r²SCAN. The shares of the conductance along [001] weigh each state by its projections on the atoms' spheres, which favour d orbitals.", "layers": 36, "spacings_of_the_top_layers_in_the_bulk_and_here_A": [[0.58, 0.588], [0.647, 0.637], [0.256, 0.185]], "percent_of_the_conductance_by_layer_from_the_top": [["Si", 1.1], ["CoSi", 6.2], ["Co", 3.8], ["Co", 3.3], ["CoSi", 3.8], ["Si", 0.4], ["Si", 0.2], ["CoSi", 4.5], ["Co", 5.3], ["Co", 5.0], ["CoSi", 5.1], ["Si", 0.2], ["Si", 0.2], ["CoSi", 3.3], ["Co", 2.4], ["Co", 2.3], ["CoSi", 2.9], ["Si", 0.1], ["Si", 0.1], ["CoSi", 2.9], ["Co", 2.3], ["Co", 2.4], ["CoSi", 3.3], ["Si", 0.2], ["Si", 0.2], ["CoSi", 5.1], ["Co", 5.0], ["Co", 5.3], ["CoSi", 4.5], ["Si", 0.2], ["Si", 0.4], ["CoSi", 3.8], ["Co", 3.3], ["Co", 3.8], ["CoSi", 6.2], ["Si", 1.1]]}, "structure_in_r²SCAN": {"repeat_A": [[4.3833, 0.0, 0.0], [0.0, 6.199, 0.0]], "currents'_directions": {"[001]": [1.0, 0.0, 0.0], "[1-10]": [0.0, 1.0, 0.0]}, "atoms_A": [["Si", 5.925, 4.51, 7.526], ["Si", 5.024, 2.1, 8.086], ["Co", 3.756, 3.958, 8.142], ["Co", 7.189, 1.622, 8.751], ["Co", 5.044, -0.015, 8.936], ["Si", 7.275, 5.648, 9.474], ["Co", 5.949, 3.761, 9.695], ["Si", 3.705, 3.118, 10.24], ["Si", 5.875, 1.547, 10.586], ["Si", 5.064, 5.245, 11.164], ["Co", 3.74, 0.899, 11.144], ["Co", 7.204, 4.658, 11.823], ["Co", 5.03, 3.107, 12.099], ["Si", 7.264, 2.527, 12.726], ["Co", 5.933, 0.66, 12.709], ["Si", 3.694, 0.006, 13.297], ["Si", 5.891, 4.659, 13.698], ["Si", 5.066, 2.134, 14.28], ["Co", 3.745, 4.01, 14.275], ["Co", 7.213, 1.551, 14.919], ["Co", 5.02, 0.003, 15.173], ["Si", 7.26, 5.62, 15.825], ["Co", 5.936, 3.747, 15.827], ["Si", 3.698, 3.1, 16.406], ["Si", 5.89, 1.549, 16.794], ["Si", 5.068, 5.229, 17.375], ["Co", 3.745, 0.902, 17.373], ["Co", 7.212, 4.646, 18.027], ["Co", 5.021, 3.099, 18.281], ["Si", 7.258, 2.515, 18.92], ["Co", 5.936, 0.639, 18.925], ["Si", 3.699, -0.01, 19.502], ["Si", 5.886, 4.643, 19.903], ["Si", 5.072, 2.122, 20.474], ["Co", 3.742, 3.99, 20.491], ["Co", 7.222, 1.543, 21.101], ["Co", 5.012, -0.009, 21.377], ["Si", 7.255, 5.603, 22.036], ["Co", 5.932, 3.75, 22.056], ["Si", 3.683, 3.102, 22.614], ["Si", 5.897, 1.531, 22.96], ["Si", 5.084, 5.2, 23.726], ["Co", 3.757, 0.888, 23.505], ["Co", 7.235, 4.664, 24.264], ["Co", 4.997, 3.027, 24.449], ["Si", 7.215, 2.549, 25.114], ["Co", 5.947, 0.692, 25.058], ["Si", 3.734, 0.139, 25.674]], "their_moments_muB": [-0.02, -0.02, 0.66, 1.03, 0.37, -0.02, 0.32, -0.01, -0.01, -0.01, 0.18, 0.08, 0.16, 0.0, 0.01, 0.0, 0.0, 0.0, -0.04, -0.01, 0.0, 0.0, -0.03, 0.0, 0.0, 0.0, -0.03, 0.0, -0.01, 0.0, -0.04, 0.0, 0.0, 0.0, 0.01, 0.16, 0.08, -0.01, 0.18, -0.01, -0.01, -0.02, 0.32, 0.37, 1.03, -0.02, 0.66, -0.02]}, "notes_on_the_results": {"doubts": ["It has moments in r²SCAN, unlike the bulk in these runs. r²SCAN tends to overestimate a metal's moments, so they may be too large or spurious.", "The methods differ by over half on the largest moment, which is part of their spread."]}, "run_times": ["r²SCAN relaxation of a bulk crystal, in VASP, 2 runs (8 atoms): 38 to 70 s each on 16 vCPUs (AMD EPYC).", "r²SCAN bands of a bulk crystal, in VASP (8 atoms): 986 s on 32 vCPUs (Intel Xeon).", "PBEsol relaxation of a bulk crystal, in VASP, 2 runs (8 atoms): 15 to 37 s each on 16 vCPUs (AMD EPYC).", "PBEsol bands of a bulk crystal, in VASP (8 atoms): 560 s on 32 vCPUs (AMD EPYC).", "RPBE relaxation of a bulk crystal, in VASP, 2 runs (8 atoms): 25 to 71 s each on 16 vCPUs (AMD EPYC).", "RPBE bands of a bulk crystal, in VASP (8 atoms): 476 s on 32 vCPUs (Intel Xeon).", "PBEsol bands with spin–orbit coupling of a bulk crystal, in VASP (8 atoms): 2,521 s on 32 vCPUs (AMD EPYC).", "PBEsol relaxation of a film, in VASP, 2 runs (48 atoms): 1,824 to 3,566 s each on 32 vCPUs (AMD EPYC).", "r²SCAN relaxation of a film, in VASP, 2 runs (48 atoms): 1,567 to 6,761 s each on 32 vCPUs (Intel Xeon).", "r²SCAN single point of a film, in VASP, 3 runs (48 atoms): 5,626 to 12,118 s each on 32 vCPUs (AMD EPYC, Intel Xeon).", "r²SCAN relaxation of a film, in VASP, which ended unfinished (48 atoms): 6,241 s on 32 vCPUs (AMD EPYC).", "r²SCAN bands of a film, in VASP (48 atoms): 18,018 s on 32 vCPUs (AMD EPYC).", "r²SCAN single point of a bulk crystal, in VASP (8 atoms): 328 s on 16 vCPUs (AMD EPYC).", "PBEsol bands of a film, in VASP (48 atoms): 8,440 s on 32 vCPUs (AMD EPYC).", "PBEsol single point of a film, in VASP (48 atoms): 3,368 s on 32 vCPUs (AMD EPYC).", "PBEsol single point of a bulk crystal, in VASP (8 atoms): 201 s on 16 vCPUs (AMD EPYC).", "RPBE bands of a film, in VASP (48 atoms): 9,216 s on 32 vCPUs (Intel Xeon).", "RPBE single point of a film, in VASP (48 atoms): 3,096 s on 32 vCPUs (AMD EPYC).", "RPBE single point of a bulk crystal, in VASP (8 atoms): 239 s on 16 vCPUs (AMD EPYC)."]}